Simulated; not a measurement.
{"formula": "YScGa", "space_group": "P-62m", "property": "magnetic ground state among collinear orders", "method": {"name": "r²SCAN", "program": "dft", "known_error": "On metals with no moment on V to Ni or in an f shell in our tests, it told rightly whether a magnet has a net moment or is an antiferromagnet in 4 of 7, gave moments to 7 of 18 that have no magnetic order, and made weak magnets' moments several times too large. Its competing phases and elements may have used any of our builds. Put on one zero, their energies agreed within 0.13 meV per atom in nine of ten, but about one magnetic run in fifty ended in another state."}, "notes": ["The moments are spins alone, and a site's is that within a sphere whose radius is about 0.4 of its atom's shortest bond.", "A label such as Ga1 counts that element's sites, in the structure's order.", "The polarisation is averaged over about 0.1 eV.", "r²SCAN can give a metal moments that are too large, or that the real one lacks, and can choose the wrong order."], "caution": "Some of these results are doubtful; see the notes after them.", "structure": {"cell": {"a": 7.718, "c": 4.173}, "sites": [["Y", "3f", 0.4062, 0, 0], ["Sc", "3g", 0.7478, 0, 0.5], ["Ga", "1a", 0, 0, 0], ["Ga", "2d", "1/3", "2/3", 0.5]], "relaxed_in": "r²SCAN", "starting_structure": "a calculated one from the Alexandria database"}, "values": {"magnetic_order": "ferromagnetic", "kind_of_order_is_decided_in_this_method": true, "net_moment_μB_per_formula_unit": 1.17, "magnetisation_T": 0.19, "site_moments_μB": {"Y": 0.23, "Sc": 0.35, "Ga1": -0.09, "Ga2": -0.06}, "spin_polarisation_at_fermi_level_percent": 57, "list_of_orders": [{"order": "parallel spins", "energy_meV_per_magnetic_atom": 0}, {"order": "spins opposed in none of the Sc–Y pairs at 3.36 Å and 2/3 of the Sc–Sc pairs at 5.09 Å (0.3 μB on only 1/3 of the Y)", "energy_meV_per_magnetic_atom": 21}, {"order": "spins opposed in half of the Sc–Y pairs at 3.36 Å and none of the Sc–Sc pairs at 5.09 Å (0.1 μB on Y and 0.2 μB on Sc)", "energy_meV_per_magnetic_atom": 45}]}, "ground_state": {"method": "r²SCAN", "program": "dft", "energy_above_hull_meV_per_atom": 0}, "notes_on_the_results": {"notes": ["By their coarse meshes of k-points, the list's energies can be several meV off.", "This is the lowest state found from eight collinear starts. The list's distances and energies, per Y or Sc atom, are from rougher runs with fewer k-points, on the structure relaxed from parallel spins. With the two compared states relaxed and with the full k-points, the best other state lies 20 meV per Y or Sc atom higher. The list leaves out the state without moments, which lies at +90."]}}